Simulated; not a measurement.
{"formula": "BaAg2Te2Se6", "space_group": "P-1", "property": "spin–orbit splittings at the band edges", "method": {"name": "r²SCAN with spin–orbit coupling", "program": "dft", "known_error": "In our tests on 11 semiconductors with no atom heavier than tellurium, r²SCAN's split-off energies were typically 5% under the measured ones (in Carrier and Wei, arXiv:cond-mat/0403409), while its gaps are usually too narrow, and its spin splittings have had only one test against measurement (Sakano et al., arXiv:1205.3005)."}, "notes": ["The bands, and so the gap, were made self-consistent with spin–orbit coupling, with no atom moved.", "The crystal has an inversion, which with time reversal keeps every level twofold, so no band's spins are split.", "Coordinates of k are in the reciprocal axes of the conventional cell.", "The remaining notes are on the crystal's structure and ground state.", "r²SCAN+rVV10 puts Cu's and Ag's filled d levels too high, so such a compound's gap is typically 0.6 to 1.1 eV too narrow, and can close."], "structure": {"cell": {"a": 6.883, "b": 7.125, "c": 7.34, "alpha": 63.59, "beta": 79.54, "gamma": 68.34}, "sites": [["Ag", "2i", 0.4915, 0.867, 0.3003], ["Ba", "1a", 0, 0, 0], ["Te", "2i", 0.0334, 0.656, 0.6627], ["Se", "2i", 0.2503, 0.5563, 0.3737], ["Se", "2i", 0.2654, 0.921, 0.6145], ["Se", "2i", 0.2863, 0.2921, 0.9619]], "relaxed_in": "r²SCAN+rVV10", "starting_structure": "a calculated one from the Alexandria database"}, "values": {"r²SCAN_gap_without_the_coupling_eV": 0.7, "r²SCAN_gap_with_the_coupling_eV": 0.66, "valence_top_at": "near k = (−0.11, 0.28, 0.19)", "conduction_bottom_at": "zone-boundary point k = (0.5, 0, 0.5)", "valence_spin_splitting_meV": 0, "valence_spin_splitting_coefficient_α_eV_Å": 0, "conduction_spin_splitting_meV": 0, "conduction_spin_splitting_coefficient_α_eV_Å": 0}, "ground_state": {"method": "r²SCAN+rVV10", "program": "dft", "energy_above_hull_meV_per_atom": 73, "magnetic_order": "none"}, "notes_on_the_results": {"notes": ["Without the coupling, neither edge is a threefold level that lies clear of the other bands, so no split-off energy is given."]}, "run_times": {"this_property": ["r²SCAN single point (11 atoms, 36 k-points): 13 s on 4 vCPUs (AMD EPYC).", "r²SCAN single point (11 atoms, 150 k-points): 13 s on 16 vCPUs (AMD EPYC).", "r²SCAN single point with band energies, 3 runs (11 atoms, 80 k-points): from 13 s (bands at 45 k-points) to 23 s (bands at 247 k-points) on 16 vCPUs (AMD EPYC), summing to 56 s.", "r²SCAN+SOC single point with band energies (11 atoms, 4×4×4 k-mesh, with a search for the band edges over many further k-points): 27 s on 16 vCPUs (AMD EPYC).", "Together these used 26 vCPU-minutes."]}}